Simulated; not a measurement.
{"material": "amorphous Ge₄₄Se₅₆", "nominal_atomic_percent": {"Ge": 44.0, "Se": 56.0}, "how_its_cells_were_made": "A learned potential (a NEP) cooled 6 melts of about 100 atoms (starting temperature 1200 K) at 0.7 K/ps, under 0.3 GPa, and another, PET-MAD, annealed them. VASP, in r²SCAN+rVV10 without spin, then relaxed each glass's atoms and volume at 0 K. The melts were cooled under a load, which was chosen to bring six trial glasses near their measured densities. So fast a quench leaves more disorder than a real glass has, and the composition may really crystallise or unmix.", "cell": "Number 5 of 6. One cell's values scatter about the glass's.", "atoms_in_the_cell": {"Ge": 44, "Se": 56}, "structure": {"method": "A learned potential's quench, last relaxed in r²SCAN+rVV10 by our DFT code.", "cubic_cell_side_angstrom": 14.03, "positions_angstrom": {"Ge": [[6.91, 11.95, 11.34], [7.47, 10.05, 2.63], [1.12, 9.23, 6.04], [11.82, 13.17, 6.48], [1.82, 0.68, 10.63], [6.24, 4.08, 12.63], [10.76, 4.71, 0.63], [10.31, 2.96, 12.74], [3.27, 11.38, 11.2], [5.6, 6.78, 3.15], [1.58, 11.43, 8.48], [7.71, 1.64, 3.76], [2.76, 3.87, 9.72], [7.59, 0.53, 0.43], [5.99, 12.08, 3.22], [0.73, 3.17, 1.43], [13.24, 2.62, 6.89], [13.77, 9.91, 2.66], [7.31, 9.15, 5.05], [10.01, 11.25, 8.59], [4.27, 12.98, 1.53], [10.99, 10.03, 0.7], [7.27, 12.83, 7.21], [10.12, 11.16, 2.93], [12.74, 2.15, 13.01], [6.55, 3.86, 9.54], [5.06, 2.66, 6.72], [9.42, 5.53, 10.63], [2.56, 11.19, 0.66], [12.75, 13.76, 9.77], [3.41, 5.62, 0.56], [13.99, 6.06, 7.29], [8.73, 8.99, 8.49], [9.78, 8.98, 11.91], [3.3, 10.05, 2.79], [7.78, 4.45, 6.05], [10.18, 13.17, 12.33], [10.96, 3.22, 3.92], [12.82, 13.21, 4.02], [3.64, 8.16, 12.61], [4.45, 2.07, 0.81], [8.95, 6.04, 4.42], [1.66, 3.06, 7.47], [2.29, 7.87, 9.54]], "Se": [[3.88, 1.67, 10.27], [10.75, 3.58, 10.47], [6.4, 13.76, 4.97], [12.41, 11.52, 8.22], [7.72, 9.47, 10.81], [9.49, 8.18, 5.37], [0.47, 11.95, 1.8], [1.73, 12.96, 12.22], [1.59, 5.01, 5.97], [9.41, 13.18, 9.91], [8.28, 5.54, 12.69], [4.25, 6.99, 10.43], [13.03, 2.17, 4.49], [5.95, 3.37, 4.57], [11.23, 5.55, 3.8], [12.09, 4.66, 7.44], [13.23, 4.41, 13.79], [4.01, 11.94, 9.07], [0.93, 13.9, 8.52], [4.61, 4.64, 8.04], [13.12, 8.07, 6.37], [5.44, 6.3, 13.62], [6.78, 1.76, 8.06], [3.05, 1.54, 6.19], [2.97, 8.56, 7.36], [5.15, 0.15, 13.55], [6.43, 3.24, 1.12], [5.02, 10.87, 12.69], [8.1, 5.67, 8.7], [5.76, 7.29, 5.43], [5.14, 8.76, 1.86], [1.55, 8.5, 3.69], [1.63, 9.53, 11.19], [6.8, 10.21, 7.22], [10.96, 7.39, 10.61], [14.03, 0.99, 0.59], [14.02, 2.21, 10.84], [7.77, 6.32, 2.31], [12.17, 10.57, 4.32], [9.56, 12.15, 6.3], [3.67, 5.4, 2.91], [2.81, 3.43, 13.69], [10.59, 13.51, 2.94], [1.13, 11.56, 5.99], [12.75, 8.43, 1.18], [4.17, 11.27, 4.62], [8.18, 12.12, 13.5], [1.7, 6.97, 13.84], [9.38, 2.49, 5.6], [3.43, 0.98, 2.62], [10.34, 2.53, 1.77], [9.33, 8.38, 0.09], [11.57, 1.14, 7.97], [11.43, 10.69, 12.31], [8.42, 1.49, 12.29], [0.44, 6.38, 9.6]]}}, "density": {"method": "The volume that VASP's r²SCAN+rVV10 gave after the learned potential's quench.", "known_error": "It was about 4% under the measured density in 32 chalcogenide glasses and films.", "g_per_cm3": 4.58}, "thermal_conductivity": {"method": "Calculated by the harmonic theory of Allen and Feldman, in r²SCAN+rVV10 without spin, by our plane-wave PAW DFT code. That relaxed the cell's atoms again at its volume, to 0.003 eV/Å, and found its force constants by perturbation theory, at 300 eV and Γ. They were interpolated to 4×4×4 wavevectors, with the long-ranged forces of the Born charges. A mode's diffusivity sums its couplings to the others by the heat flux, and we gave that sum's delta function a Gaussian's standard deviation of 0.42 meV, which is four spacings of the lower half of the modes. The modes have Bose–Einstein statistics, and the structure is frozen at every temperature. Anharmonicity, the long free paths of sound waves, any electrons' heat and a film's interfaces are left out.", "known_error": "It usually reads low, and it failed its check on changes. For about 35 chalcogenide glasses and films at room temperature, it gave a median of about 0.75 of the measured value, and 0.6 to 1.15 for eight in ten. Most bulk selenides read about 0.7, as did Ge₂Sb₂Te₅, the best-measured film, while one laboratory's films and two Te-rich glasses mostly read high. It followed the changes among bulk Ge–Ga–Se glasses, but among like tellurides it did worse than assuming none. Other temperatures are unchecked, and many such glasses soften or crystallise below 600 K.", "at_300_k_w_per_m_k": 0.188, "along_x_y_and_z_at_300_k_w_per_m_k": [0.18, 0.207, 0.177], "by_temperature_w_per_m_k": {"100 K": 0.166, "150 K": 0.178, "200 K": 0.184, "250 K": 0.186, "300 K": 0.188, "400 K": 0.19, "500 K": 0.19, "600 K": 0.191}}, "dielectric_response": {"method": "Perturbation theory in r²SCAN+rVV10 by our DFT code, on one shifted k-point, with the ions' part from the harmonic modes at Γ. One soft mode can dominate that part in a cell.", "known_error": "These weren't checked against measurements, and defect levels in a quenched cell's gap can inflate them. In 99 chalcogenide cells the electronic constant was a median 6% above that of a method in VASP, and the static one 9%. In this cell, the program warned that the k-points may be too few for this response.", "electronic_dielectric_constant": 8.9, "static_dielectric_constant": 16.6, "mean_born_charges_e": {"Ge": 2.23, "Se": -1.75}}, "run_times": ["r²SCAN+rVV10 relaxation, perturbation theory with a field and Allen–Feldman sums in our DFT code (100 atoms): 935 s on 16 vCPUs (AMD EPYC)."]}